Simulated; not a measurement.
{"material": "amorphous AlSmO₃ on InAs", "family": "amorphous insulators on silicon, germanium and other cubic channels", "design": {"channel": "InAs", "host": "Sm", "guest": "Al", "share": 0.5, "nitrogen": 0}, "what": "one periodic stack of amorphous AlSmO₃ and InAs(001), with two interfaces", "formula": "Al32In48Sm32As40O108", "method": "A stack is periodic, with two abrupt interfaces on InAs(001), and has no native oxide, interlayer, hydrogen or fixed charge. Both of the channel's faces end in In. The insulator has just enough extra anions to take the electrons of the faces' cut bonds. The insulator was melted and quenched between the faces by the learned potential PET-MAD, with every mass set to 25 u, under restraints that keep the channel whole, its back bonds free of anions, the anions apart and the film unpolarised. Then r²SCAN relaxed it for up to about eight steps at one k-point, with the channel's inner planes held, and lined up the two sides by the potentials at their atoms. The insulator's edges are medians over 6 cells of the glass alone, which PET-MAD quenched and r²SCAN relaxed. They are from PBE0 with 1/ε∞ of exact exchange, in one snapshot of PET-MAD's zero-point and 300 K vibrations. The channel's edges are HSE06's at r²SCAN's lattice, with the valence edge raised as spin–orbit coupling raises r²SCAN's. The code is our DFT code, but for the channel's lattice and spin–orbit shift and the glass's ε∞, which are VASP's.", "check_against_measurements": {"summary": "This method failed its check, against internal photoemission from one group on 12 channels and photoemission from seven groups on silicon. Between channels, a change in the insulator's conduction edge over the channel's valence edge was 0.68 eV off (root mean square), where 0.5 was allowed and predicting no change gives 0.70. A change of insulator was 0.69 eV off for electrons, against 0.64, and 0.87 for holes, against 0.92. Without silica, both were about twice as far off as predicting no change. Against internal photoemission, the conduction edges of insulators other than silica lay 0.5 eV too low on silicon, on average, and 0.5 eV too high on germanium. Barriers for holes were 0.7 eV too high on average, and Al₂O₃'s and HfO₂'s on silicon 0.9 to 2.3 eV too high. Nine of the alloy channels weren't compared, SiGe among them. The channel's gap, which the barrier for electrons subtracts, is unchecked, as are the density, the permittivity and the bonds.", "properties": {}}, "known_limit": "Where our DFT code holds a lanthanide's 4f shell in the core, it uses pslibrary's PAW files with an added f projector. That projector was set by agreement with VASP, so a repeat in VASP isn't wholly independent.", "caveats": ["The potential feels no long-range field, and it sets where the ions near the interface end up, and so the interface's dipole. Melting eight pairs again in r²SCAN moved their mean barriers by up to 0.7 eV, and the standard errors leave that out.", "A stack has a gap if r²SCAN gives it over 0.3 eV at its one k-point. The others are averaged in, and the mean is unsound if they are the majority.", "The learned potential treated Sm as Y. DFT has Sm with its 4f shell in the core, so the edges leave out any 4f levels.", "By our own rule, a cell is partly crystallised if its cations' strongest Bragg peak is over half a perfect crystal's. Glassy ones have 0.15 to 0.4 of it, and some lie between.", "The hybrid's gaps of these glasses can miss those of real films by about 2 eV either way. Silica's is 9.9 eV against a measured 8.9 (Afanas'ev and Stesmans, 2000)."], "against_photoemission": "This very pair wasn't compared. In the check's Al₂O₃ on InAs, the insulator's conduction edge over the channel's valence edge is 0.26 eV above one group's measured value, and the barrier for holes is 0.80 eV above what follows from that group's gap of the insulator. This design may miss by another amount.", "this_stack": {"electron_barrier_ev": 3.473, "hole_barrier_ev": 2.519, "r2scan_gap_at_one_k_point_ev": 1.308}, "mean_of_all_stacks": {"electron_barrier_ev": 3.504, "hole_barrier_ev": 2.487, "percent_with_a_gap": 100.0}, "partly_crystallised": false, "strongest_bragg_peak_of_the_cations": 0.2, "mean_atom_of_the_channel_faces": {"bonds_to_insulator_anions": 2.312, "bonds_to_insulator_cations": 0.188, "bonds_along_the_face": 0.0, "share_with_under_four_bonds": 0.062}, "largest_force_left_ev_angstrom": 0.086, "quench_ps": 13.8, "structure_from_learned_potential": {"lattice_angstrom": [[12.219, 0.0, 0.0], [0.0, 12.219, 0.0], [0.0, 0.0, 32.959]], "sites_fractional": [["In", 0.9943, 0.001, 0.458], ["In", 0.2766, 0.2754, 0.4648], ["In", 0.9728, 0.5114, 0.4601], ["In", 0.273, 0.8031, 0.472], ["In", 0.5299, 0.9883, 0.477], ["In", 0.7603, 0.2534, 0.4686], ["In", 0.4761, 0.488, 0.4618], ["In", 0.7792, 0.772, 0.4566], ["As", 0.1243, 0.3847, 0.4223], ["As", 0.3911, 0.1286, 0.423], ["As", 0.1325, 0.8811, 0.4175], ["As", 0.3705, 0.6445, 0.4234], ["As", 0.6236, 0.3728, 0.4212], ["As", 0.8758, 0.1352, 0.4157], ["As", 0.6284, 0.881, 0.4176], ["As", 0.8758, 0.6343, 0.4079], ["In", 0.0082, 0.2589, 0.3712], ["In", 0.2621, 0.014, 0.3727], ["In", 0.011, 0.758, 0.3681], ["In", 0.2503, 0.5069, 0.3737], ["In", 0.4998, 0.2492, 0.3717], ["In", 0.7523, 0.0041, 0.3701], ["In", 0.5014, 0.7528, 0.3718], ["In", 0.7442, 0.4964, 0.3705], ["As", 0.125, 0.125, 0.3244], ["As", 0.375, 0.375, 0.3244], ["As", 0.125, 0.625, 0.3244], ["As", 0.375, 0.875, 0.3244], ["As", 0.625, 0.125, 0.3244], ["As", 0.875, 0.375, 0.3244], ["As", 0.625, 0.625, 0.3244], ["As", 0.875, 0.875, 0.3244], ["In", 0.0, 0.0, 0.278], ["In", 0.25, 0.25, 0.278], ["In", 0.0, 0.5, 0.278], ["In", 0.25, 0.75, 0.278], ["In", 0.5, 0.0, 0.278], ["In", 0.75, 0.25, 0.278], ["In", 0.5, 0.5, 0.278], ["In", 0.75, 0.75, 0.278], ["As", 0.125, 0.375, 0.2317], ["As", 0.375, 0.125, 0.2317], ["As", 0.125, 0.875, 0.2317], ["As", 0.375, 0.625, 0.2317], ["As", 0.625, 0.375, 0.2317], ["As", 0.875, 0.125, 0.2317], ["As", 0.625, 0.875, 0.2317], ["As", 0.875, 0.625, 0.2317], ["In", 0.0, 0.25, 0.1854], ["In", 0.25, 0.0, 0.1854], ["In", 0.0, 0.75, 0.1854], ["In", 0.25, 0.5, 0.1854], ["In", 0.5, 0.25, 0.1854], ["In", 0.75, 0.0, 0.1854], ["In", 0.5, 0.75, 0.1854], ["In", 0.75, 0.5, 0.1854], ["As", 0.125, 0.125, 0.139], ["As", 0.375, 0.375, 0.139], ["As", 0.125, 0.625, 0.139], ["As", 0.375, 0.875, 0.139], ["As", 0.625, 0.125, 0.139], ["As", 0.875, 0.375, 0.139], ["As", 0.625, 0.625, 0.139], ["As", 0.875, 0.875, 0.139], ["In", 0.0005, 0.0011, 0.0905], ["In", 0.2535, 0.2444, 0.0899], ["In", 0.005, 0.5004, 0.0926], ["In", 0.2505, 0.7472, 0.0942], ["In", 0.5071, 0.0033, 0.089], ["In", 0.7592, 0.2401, 0.0939], ["In", 0.5, 0.5004, 0.0942], ["In", 0.7591, 0.7446, 0.0888], ["As", 0.1275, 0.3762, 0.0426], ["As", 0.3809, 0.1236, 0.0418], ["As", 0.148, 0.8835, 0.0481], ["As", 0.3735, 0.6197, 0.0481], ["As", 0.6092, 0.3523, 0.0539], ["As", 0.857, 0.107, 0.0447], ["As", 0.6395, 0.8734, 0.0391], ["As", 0.8873, 0.6165, 0.0442], ["In", 0.9687, 0.2593, 0.009], ["In", 0.31, 0.9598, 0.9956], ["In", 0.0254, 0.753, 0.0064], ["In", 0.2791, 0.4786, 0.9977], ["In", 0.5022, 0.2496, 0.9918], ["In", 0.7614, 0.9099, 0.9713], ["In", 0.4657, 0.7792, 0.0065], ["In", 0.702, 0.4425, 0.9945], ["O", 0.1173, 0.2239, 0.6791], ["O", 0.446, 0.4186, 0.5878], ["Al", 0.5646, 0.4396, 0.557], ["O", 0.2288, 0.1995, 0.9058], ["O", 0.9255, 0.6227, 0.9015], ["O", 0.172, 0.1002, 0.5827], ["Sm", 0.8907, 0.3345, 0.5481], ["O", 0.2059, 0.5018, 0.7105], ["Al", 0.0396, 0.0834, 0.5596], ["O", 0.9343, 0.9982, 0.581], ["O", 0.2071, 0.635, 0.5663], ["Sm", 0.548, 0.9479, 0.5883], ["Al", 0.8494, 0.6339, 0.5297], ["O", 0.5407, 0.9504, 0.8075], ["O", 0.5381, 0.9413, 0.8935], ["Sm", 0.1216, 0.026, 0.8219], ["Al", 0.1783, 0.2394, 0.5616], ["O", 0.5106, 0.3517, 0.7211], ["O", 0.583, 0.7616, 0.8585], ["O", 0.2549, 0.761, 0.9049], ["O", 0.5393, 0.7458, 0.6843], ["O", 0.9177, 0.7451, 0.8154], ["Sm", 0.9297, 0.531, 0.9574], ["O", 0.0937, 0.6364, 0.9629], ["Sm", 0.8265, 0.865, 0.7784], ["Sm", 0.7769, 0.0121, 0.5308], ["Al", 0.7746, 0.5001, 0.6041], ["Al", 0.9735, 0.2382, 0.6776], ["Al", 0.2172, 0.6291, 0.6818], ["Al", 0.516, 0.0735, 0.9152], ["O", 0.8647, 0.524, 0.5629], ["Al", 0.6141, 0.9011, 0.8499], ["Al", 0.1188, 0.6725, 0.6054], ["O", 0.6272, 0.5362, 0.7317], ["O", 0.8314, 0.1804, 0.5212], ["O", 0.5387, 0.4803, 0.6562], ["Sm", 0.0424, 0.2555, 0.8993], ["Al", 0.9282, 0.0057, 0.6366], ["Sm", 0.83, 0.0849, 0.8585], ["O", 0.6567, 0.2339, 0.7553], ["Sm", 0.578, 0.3856, 0.786], ["Al", 0.4571, 0.3667, 0.6378], ["Sm", 0.6017, 0.7036, 0.5403], ["O", 0.0013, 0.1773, 0.9568], ["O", 0.0392, 0.3156, 0.8363], ["O", 0.7037, 0.1154, 0.6856], ["Al", 0.1672, 0.847, 0.8763], ["O", 0.3592, 0.3866, 0.8704], ["O", 0.8521, 0.1882, 0.8043], ["O", 0.3974, 0.3751, 0.9734], ["O", 0.151, 0.8433, 0.8232], ["O", 0.6402, 0.1152, 0.4947], ["O", 0.949, 0.9959, 0.7815], ["O", 0.0865, 0.1708, 0.772], ["Sm", 0.1571, 0.3918, 0.6494], ["Sm", 0.4624, 0.6473, 0.7329], ["O", 0.253, 0.1994, 0.8248], ["Al", 0.6121, 0.4291, 0.6962], ["O", 0.7889, 0.3575, 0.6035], ["Al", 0.6657, 0.665, 0.9363], ["O", 0.3311, 0.3615, 0.6633], ["Al", 0.2977, 0.7706, 0.576], ["O", 0.2409, 0.9965, 0.7714], ["O", 0.671, 0.0959, 0.579], ["O", 0.5453, 0.2541, 0.6459], ["O", 0.7497, 0.5843, 0.9675], ["O", 0.0637, 0.0018, 0.5161], ["O", 0.6113, 0.3528, 0.95], ["O", 0.5685, 0.9668, 0.6545], ["O", 0.2528, 0.197, 0.5191], ["O", 0.0351, 0.8554, 0.8977], ["Al", 0.5584, 0.8844, 0.7593], ["O", 0.1782, 0.0039, 0.9574], ["O", 0.4322, 0.6102, 0.8648], ["Sm", 0.5139, 0.6452, 0.6318], ["Al", 0.0155, 0.5319, 0.8747], ["Sm", 0.3037, 0.5262, 0.8303], ["Al", 0.6953, 0.9721, 0.6825], ["O", 0.9368, 0.5191, 0.83], ["O", 0.2068, 0.7845, 0.6218], ["O", 0.0074, 0.0785, 0.874], ["O", 0.8173, 0.648, 0.7561], ["O", 0.4173, 0.4902, 0.7764], ["Al", 0.1419, 0.2788, 0.8032], ["O", 0.76, 0.9116, 0.8398], ["O", 0.631, 0.7694, 0.6014], ["O", 0.2331, 0.9795, 0.8749], ["O", 0.6424, 0.5568, 0.813], ["O", 0.2147, 0.8292, 0.5334], ["Al", 0.5722, 0.2197, 0.8512], ["O", 0.8729, 0.3916, 0.4861], ["O", 0.0333, 0.2301, 0.555], ["Sm", 0.7187, 0.212, 0.6303], ["O", 0.1532, 0.5771, 0.8747], ["Sm", 0.428, 0.8878, 0.6838], ["O", 0.907, 0.1498, 0.6428], ["Al", 0.5852, 0.1693, 0.5416], ["O", 0.1953, 0.4017, 0.7821], ["O", 0.974, 0.6517, 0.5033], ["O", 0.347, 0.1862, 0.734], ["O", 0.3579, 0.6431, 0.6766], ["O", 0.8049, 0.5852, 0.6467], ["O", 0.2044, 0.3678, 0.5834], ["O", 0.4041, 0.8118, 0.7492], ["Sm", 0.7434, 0.2152, 0.9371], ["Sm", 0.0038, 0.0015, 0.9404], ["O", 0.6189, 0.8937, 0.5266], ["O", 0.7316, 0.6484, 0.4981], ["O", 0.815, 0.0336, 0.9313], ["O", 0.9014, 0.2045, 0.7239], ["O", 0.4164, 0.6789, 0.5743], ["O", 0.7443, 0.7839, 0.9267], ["O", 0.5869, 0.1284, 0.9581], ["Sm", 0.2996, 0.0173, 0.5421], ["O", 0.338, 0.419, 0.4913], ["Sm", 0.5439, 0.1716, 0.7088], ["Sm", 0.4402, 0.7847, 0.9013], ["Sm", 0.2274, 0.8091, 0.7645], ["O", 0.6951, 0.9157, 0.7332], ["O", 0.0135, 0.4302, 0.9132], ["Sm", 0.8831, 0.7807, 0.8806], ["O", 0.1312, 0.5751, 0.6434], ["O", 0.3869, 0.0323, 0.9389], ["O", 0.8766, 0.8946, 0.4886], ["Sm", 0.0077, 0.8184, 0.5364], ["Al", 0.1571, 0.8649, 0.6636], ["O", 0.3765, 0.8968, 0.5879], ["O", 0.0094, 0.5597, 0.752], ["Sm", 0.8717, 0.4985, 0.7058], ["O", 0.489, 0.0024, 0.7329], ["O", 0.7384, 0.3597, 0.6901], ["O", 0.6034, 0.7449, 0.7694], ["O", 0.0417, 0.9486, 0.661], ["Al", 0.9256, 0.6165, 0.7908], ["O", 0.6451, 0.5409, 0.5832], ["O", 0.4539, 0.1823, 0.8835], ["Sm", 0.3367, 0.3702, 0.7311], ["O", 0.2239, 0.6301, 0.7813], ["O", 0.8524, 0.2513, 0.8871], ["O", 0.6085, 0.3098, 0.5426], ["O", 0.4887, 0.2266, 0.8073], ["Sm", 0.8455, 0.355, 0.8298], ["O", 0.5136, 0.5353, 0.5207], ["Al", 0.2573, 0.0615, 0.9182], ["O", 0.8498, 0.3615, 0.9781], ["Al", 0.1959, 0.6341, 0.9228], ["Al", 0.944, 0.1373, 0.7688], ["O", 0.4677, 0.0871, 0.5487], ["O", 0.3777, 0.9255, 0.4901], ["O", 0.1622, 0.7549, 0.702], ["O", 0.9976, 0.7429, 0.5982], ["Al", 0.1459, 0.5258, 0.7579], ["O", 0.6555, 0.3354, 0.8435], ["O", 0.8089, 0.924, 0.6512], ["O", 0.6539, 0.1267, 0.879], ["Sm", 0.4612, 0.4644, 0.9189], ["Sm", 0.8153, 0.7566, 0.6194], ["Al", 0.5767, 0.6199, 0.8535], ["O", 0.2598, 0.9518, 0.6834], ["O", 0.6201, 0.5672, 0.9004], ["Sm", 0.2014, 0.0983, 0.7149], ["Al", 0.326, 0.2465, 0.8696], ["O", 0.8264, 0.7621, 0.5548], ["O", 0.8159, 0.3987, 0.7631], ["O", 0.9279, 0.8731, 0.9795], ["Sm", 0.4004, 0.0793, 0.7881], ["O", 0.9752, 0.3832, 0.6729], ["Sm", 0.32, 0.501, 0.5519], ["Al", 0.7773, 0.2793, 0.7353], ["O", 0.3078, 0.5591, 0.9424], ["O", 0.5309, 0.7124, 0.9518], ["Al", 0.6815, 0.626, 0.7685]]}, "structure_after_r2scan": {"lattice_angstrom": [[12.219, 0.0, 0.0], [0.0, 12.219, 0.0], [0.0, 0.0, 32.959]], "sites_fractional": [["In", 0.9855, 0.9968, 0.4578], ["In", 0.2645, 0.2696, 0.4605], ["In", 0.957, 0.5032, 0.4574], ["In", 0.2677, 0.7904, 0.4662], ["In", 0.5163, 0.9887, 0.4738], ["In", 0.7481, 0.243, 0.465], ["In", 0.4682, 0.4792, 0.459], ["In", 0.7756, 0.761, 0.4525], ["As", 0.1148, 0.3833, 0.4206], ["As", 0.3852, 0.1256, 0.4212], ["As", 0.1262, 0.8808, 0.4162], ["As", 0.368, 0.6378, 0.4199], ["As", 0.6187, 0.3698, 0.4194], ["As", 0.872, 0.1309, 0.4139], ["As", 0.6244, 0.8783, 0.4166], ["As", 0.8737, 0.6292, 0.4035], ["In", 0.0042, 0.255, 0.3705], ["In", 0.2585, 0.0103, 0.3721], ["In", 0.0099, 0.7574, 0.3675], ["In", 0.2461, 0.5021, 0.3729], ["In", 0.4972, 0.2467, 0.371], ["In", 0.7489, 0.9997, 0.3698], ["In", 0.5008, 0.7514, 0.371], ["In", 0.7389, 0.4916, 0.3696], ["As", 0.125, 0.125, 0.3244], ["As", 0.375, 0.375, 0.3244], ["As", 0.125, 0.625, 0.3244], ["As", 0.375, 0.875, 0.3244], ["As", 0.625, 0.125, 0.3244], ["As", 0.875, 0.375, 0.3244], ["As", 0.625, 0.625, 0.3244], ["As", 0.875, 0.875, 0.3244], ["In", 0.0, 0.0, 0.278], ["In", 0.25, 0.25, 0.278], ["In", 0.0, 0.5, 0.278], ["In", 0.25, 0.75, 0.278], ["In", 0.5, 0.0, 0.278], ["In", 0.75, 0.25, 0.278], ["In", 0.5, 0.5, 0.278], ["In", 0.75, 0.75, 0.278], ["As", 0.125, 0.375, 0.2317], ["As", 0.375, 0.125, 0.2317], ["As", 0.125, 0.875, 0.2317], ["As", 0.375, 0.625, 0.2317], ["As", 0.625, 0.375, 0.2317], ["As", 0.875, 0.125, 0.2317], ["As", 0.625, 0.875, 0.2317], ["As", 0.875, 0.625, 0.2317], ["In", 0.0, 0.25, 0.1854], ["In", 0.25, 0.0, 0.1854], ["In", 0.0, 0.75, 0.1854], ["In", 0.25, 0.5, 0.1854], ["In", 0.5, 0.25, 0.1854], ["In", 0.75, 0.0, 0.1854], ["In", 0.5, 0.75, 0.1854], ["In", 0.75, 0.5, 0.1854], ["As", 0.125, 0.125, 0.139], ["As", 0.375, 0.375, 0.139], ["As", 0.125, 0.625, 0.139], ["As", 0.375, 0.875, 0.139], ["As", 0.625, 0.125, 0.139], ["As", 0.875, 0.375, 0.139], ["As", 0.625, 0.625, 0.139], ["As", 0.875, 0.875, 0.139], ["In", 0.0004, 0.0002, 0.0908], ["In", 0.2478, 0.2506, 0.092], ["In", 0.0034, 0.5003, 0.0923], ["In", 0.2498, 0.7483, 0.0944], ["In", 0.5029, 0.0011, 0.092], ["In", 0.7598, 0.2397, 0.0941], ["In", 0.5015, 0.497, 0.0952], ["In", 0.7605, 0.7435, 0.0915], ["As", 0.1219, 0.3706, 0.0413], ["As", 0.3834, 0.1318, 0.0468], ["As", 0.1416, 0.8745, 0.045], ["As", 0.3605, 0.6052, 0.0488], ["As", 0.5973, 0.3386, 0.0565], ["As", 0.8499, 0.0959, 0.0457], ["As", 0.6407, 0.878, 0.0416], ["As", 0.8753, 0.6113, 0.046], ["In", 0.9598, 0.2508, 0.0104], ["In", 0.2736, 0.0038, 0.0013], ["In", 0.0114, 0.7415, 0.0062], ["In", 0.2728, 0.4649, 0.9944], ["In", 0.4979, 0.2356, 0.9895], ["In", 0.7418, 0.8935, 0.9695], ["In", 0.5076, 0.7278, 0.0188], ["In", 0.6874, 0.4299, 0.9976], ["O", 0.0848, 0.2165, 0.679], ["O", 0.4215, 0.4173, 0.5846], ["Al", 0.5406, 0.4341, 0.5537], ["O", 0.2191, 0.1883, 0.8989], ["O", 0.8984, 0.6152, 0.901], ["O", 0.1587, 0.0971, 0.5812], ["Sm", 0.8705, 0.3269, 0.5465], ["O", 0.1708, 0.4876, 0.7054], ["Al", 0.0237, 0.0743, 0.5608], ["O", 0.9163, 0.991, 0.5808], ["O", 0.1577, 0.6391, 0.5562], ["Sm", 0.5249, 0.9438, 0.5846], ["Al", 0.827, 0.6227, 0.5265], ["O", 0.5137, 0.9294, 0.805], ["O", 0.5054, 0.9273, 0.8932], ["Sm", 0.0961, 0.0123, 0.8227], ["Al", 0.1581, 0.2326, 0.5572], ["O", 0.4776, 0.3347, 0.7195], ["O", 0.5624, 0.7494, 0.8581], ["O", 0.2339, 0.7462, 0.9068], ["O", 0.5173, 0.725, 0.6805], ["O", 0.9024, 0.7368, 0.8133], ["Sm", 0.9116, 0.5222, 0.9589], ["O", 0.0784, 0.6243, 0.9632], ["Sm", 0.7939, 0.8493, 0.7759], ["Sm", 0.7656, 0.9985, 0.5284], ["Al", 0.7485, 0.4911, 0.6024], ["Al", 0.9412, 0.23, 0.6781], ["Al", 0.1823, 0.6139, 0.6778], ["Al", 0.5012, 0.0586, 0.9181], ["O", 0.8401, 0.5187, 0.5619], ["Al", 0.5842, 0.89, 0.8494], ["Al", 0.0863, 0.6626, 0.6008], ["O", 0.6025, 0.5192, 0.7302], ["O", 0.8199, 0.1698, 0.5166], ["O", 0.5085, 0.4635, 0.6556], ["Sm", 0.03, 0.2444, 0.8973], ["Al", 0.9018, 0.9979, 0.6358], ["Sm", 0.8017, 0.0708, 0.8544], ["O", 0.6092, 0.2079, 0.7583], ["Sm", 0.5434, 0.3694, 0.7876], ["Al", 0.4283, 0.3547, 0.6334], ["Sm", 0.59, 0.7021, 0.5333], ["O", 0.9514, 0.1745, 0.9546], ["O", 0.0049, 0.2961, 0.8327], ["O", 0.6822, 0.1028, 0.6887], ["Al", 0.1541, 0.8321, 0.8759], ["O", 0.3348, 0.3725, 0.864], ["O", 0.811, 0.1842, 0.7988], ["O", 0.3887, 0.3585, 0.9724], ["O", 0.1436, 0.8266, 0.823], ["O", 0.6288, 0.1149, 0.4892], ["O", 0.9146, 0.9903, 0.7842], ["O", 0.0557, 0.1567, 0.7688], ["Sm", 0.1237, 0.3763, 0.6434], ["Sm", 0.4308, 0.6243, 0.7299], ["O", 0.2202, 0.1844, 0.8204], ["Al", 0.58, 0.4106, 0.6959], ["O", 0.7613, 0.3501, 0.6018], ["Al", 0.6476, 0.6492, 0.937], ["O", 0.3019, 0.3471, 0.6581], ["Al", 0.2676, 0.7681, 0.5721], ["O", 0.2097, 0.9818, 0.7689], ["O", 0.6495, 0.0924, 0.574], ["O", 0.5113, 0.2382, 0.6396], ["O", 0.7277, 0.5732, 0.9702], ["O", 0.0518, 0.9965, 0.5163], ["O", 0.6076, 0.3349, 0.9519], ["O", 0.5441, 0.9658, 0.6524], ["O", 0.2252, 0.1913, 0.5132], ["O", 0.0221, 0.8471, 0.8956], ["Al", 0.5265, 0.862, 0.7566], ["O", 0.1555, 0.0364, 0.9587], ["O", 0.4141, 0.5954, 0.8625], ["Sm", 0.4844, 0.6279, 0.6259], ["Al", 0.9884, 0.5279, 0.8739], ["Sm", 0.274, 0.5185, 0.8291], ["Al", 0.6688, 0.9617, 0.6816], ["O", 0.9153, 0.5123, 0.8285], ["O", 0.1702, 0.7802, 0.6154], ["O", 0.9822, 0.0683, 0.8743], ["O", 0.7885, 0.6384, 0.757], ["O", 0.3857, 0.4716, 0.7739], ["Al", 0.11, 0.2642, 0.8001], ["O", 0.7291, 0.8948, 0.8381], ["O", 0.5979, 0.7658, 0.5972], ["O", 0.2184, 0.9647, 0.8775], ["O", 0.6224, 0.5407, 0.8131], ["O", 0.203, 0.8256, 0.5261], ["Al", 0.5436, 0.2041, 0.8578], ["O", 0.857, 0.3846, 0.4821], ["O", 0.0135, 0.2194, 0.5557], ["Sm", 0.6944, 0.2009, 0.63], ["O", 0.1261, 0.5701, 0.8748], ["Sm", 0.4005, 0.865, 0.6777], ["O", 0.8822, 0.1403, 0.6422], ["Al", 0.5691, 0.1656, 0.536], ["O", 0.1583, 0.3874, 0.7785], ["O", 0.9523, 0.6389, 0.5004], ["O", 0.3181, 0.163, 0.7298], ["O", 0.3206, 0.6451, 0.6729], ["O", 0.7715, 0.5722, 0.6459], ["O", 0.181, 0.3636, 0.5762], ["O", 0.3787, 0.7946, 0.7464], ["Sm", 0.7502, 0.1979, 0.9435], ["Sm", 0.9843, 0.9899, 0.9399], ["O", 0.6033, 0.8924, 0.5214], ["O", 0.7185, 0.6322, 0.4902], ["O", 0.7957, 0.009, 0.9273], ["O", 0.8693, 0.1956, 0.7236], ["O", 0.3729, 0.6669, 0.5707], ["O", 0.7177, 0.7708, 0.9266], ["O", 0.5803, 0.1043, 0.9604], ["Sm", 0.2761, 0.0109, 0.5348], ["O", 0.3269, 0.4124, 0.4856], ["Sm", 0.5076, 0.1518, 0.7034], ["Sm", 0.4202, 0.7621, 0.9045], ["Sm", 0.1967, 0.7959, 0.758], ["O", 0.6616, 0.8933, 0.7292], ["O", 0.984, 0.4201, 0.9094], ["Sm", 0.8603, 0.7783, 0.8798], ["O", 0.1102, 0.562, 0.6357], ["O", 0.3677, 0.0194, 0.9443], ["O", 0.8731, 0.8808, 0.4847], ["Sm", 0.0077, 0.7994, 0.532], ["Al", 0.1203, 0.8458, 0.6607], ["O", 0.3486, 0.8904, 0.5855], ["O", 0.9766, 0.5441, 0.7498], ["Sm", 0.8302, 0.4809, 0.7062], ["O", 0.4597, 0.9798, 0.7297], ["O", 0.7001, 0.3322, 0.6912], ["O", 0.5727, 0.7246, 0.7679], ["O", 0.0149, 0.9425, 0.661], ["Al", 0.9023, 0.6084, 0.7894], ["O", 0.6212, 0.533, 0.5807], ["O", 0.4389, 0.187, 0.896], ["Sm", 0.2994, 0.3492, 0.7277], ["O", 0.1948, 0.614, 0.7747], ["O", 0.8238, 0.2367, 0.8856], ["O", 0.5865, 0.307, 0.5372], ["O", 0.4369, 0.2052, 0.8204], ["Sm", 0.8124, 0.3522, 0.8317], ["O", 0.4955, 0.5317, 0.5173], ["Al", 0.2459, 0.0569, 0.9173], ["O", 0.8381, 0.3544, 0.9829], ["Al", 0.1767, 0.6186, 0.9228], ["Al", 0.9137, 0.1295, 0.7683], ["O", 0.4507, 0.0816, 0.5382], ["O", 0.369, 0.9132, 0.4834], ["O", 0.1114, 0.7319, 0.6956], ["O", 0.9639, 0.7315, 0.5949], ["Al", 0.1134, 0.51, 0.7538], ["O", 0.611, 0.3272, 0.8503], ["O", 0.7811, 0.9189, 0.6488], ["O", 0.6225, 0.0975, 0.8763], ["Sm", 0.4548, 0.4275, 0.9127], ["Sm", 0.7842, 0.7455, 0.6179], ["Al", 0.5571, 0.6088, 0.8527], ["O", 0.2247, 0.9175, 0.6857], ["O", 0.6007, 0.5574, 0.9], ["Sm", 0.1634, 0.077, 0.7112], ["Al", 0.3182, 0.2302, 0.8604], ["O", 0.7857, 0.7474, 0.5502], ["O", 0.7616, 0.3807, 0.7648], ["O", 0.9079, 0.8502, 0.9764], ["Sm", 0.3727, 0.0549, 0.7854], ["O", 0.9391, 0.3722, 0.6697], ["Sm", 0.2886, 0.5011, 0.5461], ["Al", 0.7365, 0.2508, 0.74], ["O", 0.2914, 0.5414, 0.9387], ["O", 0.5184, 0.6972, 0.9575], ["Al", 0.6533, 0.6087, 0.7678]]}, "definitions": "The barrier for holes is the channel's valence edge less the insulator's, and that for electrons is the insulator's conduction edge less the channel's. By our own rule, the glass's valence edge passes over one filled level for every 20 anions, which in oxides usually puts it 0.2 to 0.7 eV under the highest, and with nitrogen can put it further. Its conduction edge passes over up to as many empty levels that are spread over fewer than ten atoms.", "run_times": ["r²SCAN and HSE06 on the channel's crystal in our DFT code (8 atoms): 52 s on 16 vCPUs (AMD EPYC).", "melt, quench and vibrations of the glass with PET-MAD, 6 runs (105 atoms): 2,243 to 2,611 s each on 4 vCPUs (AMD EPYC).", "r²SCAN relaxation of the glass in our DFT code, 6 runs (105 atoms): 200 to 678 s each on 16 vCPUs (AMD EPYC, Intel Xeon).", "levels of the glass in our DFT code, once with HSE06 and twice with dielectric-dependent PBE0, 6 runs (105 atoms): 163 to 250 s each on 16 vCPUs (AMD EPYC).", "melt and quench of the insulator on the channel with PET-MAD, 10 runs (260 atoms): 699 to 1,397 s each on 16 vCPUs (AMD EPYC, Intel Xeon).", "r²SCAN relaxation of the stack in our DFT code, 10 runs (260 atoms): 432 to 1,750 s each on 16 vCPUs (AMD EPYC, Intel Xeon)."]}